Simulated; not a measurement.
{"formula": "Sr2TiSnO6", "space_group": "C2/m", "property": "Raman spectrum", "method": {"name": "harmonic modes at Γ, from force constants, Born charges and Raman tensors by perturbation theory in r²SCAN, with Placzek's formula for a powder's areas at 532 nm and 300 K, off resonance", "program": "The DFT code, with our own scripts for the modes, their symmetries and their areas", "known_error": "In our tests on 40 insulators, half of 110 measured Raman lines were met within 1.4%, and nine in ten within 7%; the line of largest area was the one that is measured strongest in 8 of 10 crystals (whose spectra we took from memory), and no efficiency was set against a measured one."}, "notes": ["Strongest means of largest area. Widths aren't calculated, and a narrow line may stand taller.", "Only a few kinds of bond are examined in naming a mode's motion, so it may also stretch others.", "Wavevectors q are in the reciprocal axes of the conventional cell.", "The values leave out spin–orbit coupling.", "The remaining notes are on the crystal's structure and ground state.", "In a wide-gap oxide of Ti, V, Nb, Ta, Mo or W, the gap in r²SCAN is typically 0 to 15% below the measured edge of absorption, by our tests."], "caution": "Some of these results are doubtful; see the notes after them.", "structure": {"cell": {"a": 9.726, "b": 5.62, "c": 5.651, "beta": 125.44}, "sites": [["Sr", "4i", 0.2502, 0, 0.7534], ["Ti", "2a", 0, 0, 0], ["Sn", "2d", 0, 0.5, 0.5], ["O", "4i", 0.2442, 0, 0.2974], ["O", "8j", 0.0279, 0.2447, 0.7839]], "relaxed_in": "r²SCAN", "starting_structure": "a calculated one from the Alexandria database"}, "values": {"lines_allowed_by_symmetry": 12, "strongest_line_cm-1": 515, "strongest_line_percent_of_area": 20, "strongest_line_efficiency_1e-9_per_cm_per_sr": 79, "total_efficiency_1e-9_per_cm_per_sr": 390, "lines": [{"frequency_cm-1": 50, "symmetry": "Bg", "area_percent_of_strongest": 53, "kinetic_energy_and_motion": "O 100%"}, {"frequency_cm-1": 59, "symmetry": "Bg", "area_percent_of_strongest": 55, "kinetic_energy_and_motion": "O 95%"}, {"frequency_cm-1": 133, "symmetry": "Bg", "area_percent_of_strongest": 26, "kinetic_energy_and_motion": "Sr 94%"}, {"frequency_cm-1": 137, "symmetry": "Ag", "area_percent_of_strongest": 11, "kinetic_energy_and_motion": "Sr 99%"}, {"frequency_cm-1": 142, "symmetry": "Ag", "area_percent_of_strongest": 30, "kinetic_energy_and_motion": "Sr 82%, O 18%"}, {"frequency_cm-1": 187, "symmetry": "Ag", "area_percent_of_strongest": 59, "kinetic_energy_and_motion": "O 82%, Sr 18%"}, {"frequency_cm-1": 402, "symmetry": "Bg", "area_percent_of_strongest": 16, "kinetic_energy_and_motion": "O 99%"}, {"frequency_cm-1": 413, "symmetry": "Ag", "area_percent_of_strongest": 8, "kinetic_energy_and_motion": "O 100%"}, {"frequency_cm-1": 421, "symmetry": "Ag", "area_percent_of_strongest": 41, "kinetic_energy_and_motion": "O 100%"}, {"frequency_cm-1": 515, "symmetry": "Bg", "area_percent_of_strongest": 100, "kinetic_energy_and_motion": "O 100%; stretches Sn–O and Ti–O"}, {"frequency_cm-1": 518, "symmetry": "Ag", "area_percent_of_strongest": 87, "kinetic_energy_and_motion": "O 100%; stretches Sn–O and Ti–O"}, {"frequency_cm-1": 804, "symmetry": "Ag", "area_percent_of_strongest": 2, "kinetic_energy_and_motion": "O 100%; stretches Sn–O and Ti–O"}], "optical_modes_by_where_symmetry_allows_them": {"Raman": "7Ag + 5Bg", "infrared": "6Au + 9Bu"}, "mean_electronic_permittivity": 4.54}, "ground_state": {"method": "r²SCAN", "program": "dft", "energy_above_hull_meV_per_atom": 8, "magnetic_order": "none"}, "notes_on_the_results": {"notes": ["The line at 518 cm⁻¹ is 87% as strong as the strongest, so a small error could make them change places.", "In the vibration at 515 cm⁻¹, with the largest move of an atom taken as 0.1 Å, the first-order changes of length include −0.10 to +0.10 Å for Ti–O (1.96 Å long) and −0.10 to +0.10 Å for Sn–O (2.05 Å long).", "For the three strongest lines, the sites with at least 15% of the kinetic energy are: O2 (100%) in the Bg line at 515 cm⁻¹; O1 (67%) and O2 (33%) in the Ag line at 518 cm⁻¹; O2 (44%), O1 (38%) and Sr (18%) in the Ag line at 187 cm⁻¹. An element's sites are numbered in the structure's order.", "Its harmonic spectrum, by frozen waves, has a mode of 35i cm⁻¹ at the zone-boundary point q = (1, 0, 0), so the crystal may distort at 0 K, and all of this is for the undistorted structure."]}, "run_times": {"this_property": ["r²SCAN DFPT Γ-point phonons, permittivity and Born charges with their ground state (10 atoms, 4×4×4 k-mesh, further k-points of its own for the field's response): 19 s on 16 vCPUs (AMD EPYC).", "r²SCAN DFPT Raman tensors and χ⁽²⁾ with their ground state (10 atoms, 3×3×3 k-mesh, 5×5×5 k-mesh for the density and further k-points of its own for the field's response): 1.7 min on 16 vCPUs (Intel Xeon).", "Together these used 32 vCPU-minutes."]}}